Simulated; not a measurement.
{"material": "amorphous Si₇₅Ba₂₅ oxide", "family": "silicate glasses and oxynitrides", "design": {"base": "Si", "second": "Ba", "second_percent": 25, "third": null, "third_percent": 0, "fourth": null, "fourth_percent": 0, "nitrogen": 0}, "nominal_atomic_percent": {"Ba": 9.09, "O": 63.64, "Si": 27.27}, "method": "One cell of this glass, which learned potentials quenched from the melt and DFT then relaxed. One cell's values scatter about the glass's. Springs kept the hot anions from pairing. So fast a quench leaves more disorder than a real glass has, and the composition may really crystallise or unmix. VASP then calculated the cells in r²SCAN+rVV10 at one k-point, without spin. A cell counts as relaxed if no force is over 0.15 eV/Å. A learned potential proposes how the ions follow a strain or a field, and directions in which it slides are pinned. That can leave one cell's modulus a fifth too high. The moduli are Voigt's averages, an upper bound. Neighbours are counted within 1.32 times the cation's usual distance to its three nearest anions, and their means are over the cations. The mean bond length averages each kind of bond's median. The formation energy is from the elements' crystals and molecules, whose runs had their own cutoff and k-meshes, with no correction. The electrons' responses are plain r²SCAN's. The spectrum is of independent electrons on a finer mesh, with the empty bands raised by HSE06's shift. Tauc's line is fitted where α is 30,000 to 200,000 per cm, and no gap is given where it ends well below the cells' lowest transitions. The index is at 633 nm, from ε∞ in a finite field, with that spectrum's dispersion.", "check_against_measurements": {"summary": "Against measurements on dense films and bulk glasses of oxides and oxynitrides, this method's mean error, and its root-mean-square error in a change, were: density 1% low and 5% (45 cases); Young's modulus 18% low and 21% (29 cases); index 1% high and 3% (34 cases); dielectric constant κ 3% low and 37% (76 cases); Tauc gap 13% low and 23% (31 cases, and 1 with no value). Over amorphous materials of all sorts, they were 1% high and 2% for 50 bond lengths, and 1% high and 13% for 53 coordination numbers. No formation energy or thermal conductivity was compared.", "properties": {"density": {"bar": "met", "least_change_taken_as_resolved": "12%"}, "Young's modulus": {"bar": "missed, with an error in a change of 21% (23% among films), against a bar of 11% and 64% for predicting no change", "least_change_taken_as_resolved": "26%"}, "refractive index": {"bar": "missed, with an error in a change of 4.1% among films, against a bar of 3.5% and 19% for predicting no change", "least_change_taken_as_resolved": "7%"}, "dielectric constant κ": {"bar": "missed, with an error in a change of 37% (45% among films), against a bar of 15% and 90% for predicting no change", "least_change_taken_as_resolved": "57%"}, "Tauc gap": {"bar": "missed, with an error in a change of 23%, against a bar of 9% and 39% for predicting no change", "least_change_taken_as_resolved": "26%"}, "mean bond length": {"bar": "missed, with an error in a change of 2.7% among films, against a bar of 2% and 22% for predicting no change", "least_change_taken_as_resolved": "4%"}, "mean coordination number": {"bar": "missed, with an error in a change of 13% (15% among films), against a bar of 10% and 69% for predicting no change", "least_change_taken_as_resolved": "17%"}}}, "atoms_in_the_cell": {"Ba": 9, "O": 63, "Si": 27}, "density_g_per_cm3": 3.333, "youngs_modulus_gpa": 64.148, "mean_coordination": 4.889, "mean_bond_length_angstrom": 2.088, "formation_energy_ev_per_atom": -3.078, "static_dielectric_constant": 7.404, "refractive_index": 1.589, "tauc_gap_ev": 6.047, "bulk_modulus_gpa": 38.073, "shear_modulus_gpa": 26.308, "electronic_dielectric_constant": 2.488, "hse06_gap_between_levels_at_gamma_ev": 5.348, "failures": [], "structure_from_the_learned_potential": {"cubic_cell_side_angstrom": 11.495, "positions_angstrom": {"Ba": [[1.827, 5.578, 2.334], [7.629, 3.476, 7.765], [0.603, 4.917, 9.68], [2.996, 2.293, 2.854], [4.45, 8.504, 1.128], [6.798, 10.279, 9.542], [2.463, 0.271, 6.923], [5.048, 6.081, 9.443], [8.671, 6.471, 0.273]], "O": [[10.256, 9.44, 1.336], [10.978, 10.516, 10.522], [2.075, 6.919, 8.217], [7.484, 9.151, 5.683], [6.86, 0.408, 5.563], [4.47, 8.684, 5.654], [5.626, 8.307, 8.162], [7.144, 7.828, 3.447], [8.439, 1.248, 3.646], [0.97, 7.887, 5.883], [8.737, 10.686, 7.419], [11.233, 11.129, 7.921], [10.719, 2.418, 11.038], [6.778, 5.377, 2.828], [9.748, 1.581, 6.72], [9.994, 2.51, 1.975], [6.744, 1.051, 8.192], [3.713, 1.629, 11.426], [10.088, 8.929, 6.011], [8.71, 9.863, 3.481], [3.006, 4.155, 10.477], [4.23, 4.557, 2.139], [6.586, 3.697, 1.092], [0.552, 2.776, 6.489], [2.972, 3.438, 6.507], [4.378, 11.464, 1.916], [5.482, 6.403, 4.911], [3.53, 7.509, 3.375], [9.909, 4.018, 5.539], [10.522, 6.559, 4.808], [1.071, 3.111, 1.471], [7.712, 5.939, 9.225], [8.104, 2.563, 10.792], [8.594, 9.158, 10.935], [3.625, 2.278, 8.751], [6.027, 10.163, 3.519], [5.755, 6.214, 0.579], [9.503, 5.843, 7.231], [1.006, 5.273, 6.668], [5.511, 3.165, 10.321], [3.732, 0.051, 4.415], [7.217, 3.017, 5.288], [1.618, 4.076, 4.327], [3.183, 9.223, 7.867], [3.116, 7.922, 10.371], [10.773, 4.825, 0.66], [3.137, 6.453, 5.819], [10.646, 11.472, 2.841], [9.41, 1.067, 9.194], [5.848, 1.391, 3.459], [5.12, 10.723, 7.177], [10.919, 1.908, 4.358], [9.113, 0.214, 0.174], [0.928, 9.028, 9.088], [8.542, 8.165, 7.972], [4.798, 1.734, 6.549], [11.199, 8.906, 3.695], [1.81, 0.034, 9.373], [10.189, 6.656, 9.62], [6.221, 1.105, 0.33], [5.219, 4.208, 7.7], [4.773, 10.549, 11.045], [8.043, 5.901, 5.081]], "Si": [[0.56, 10.601, 9.322], [4.132, 7.31, 4.834], [11.071, 8.072, 5.087], [6.598, 2.625, 11.411], [5.956, 0.617, 6.894], [5.0, 11.472, 3.481], [4.735, 0.399, 0.364], [9.944, 1.418, 3.153], [2.392, 8.356, 9.032], [6.847, 6.339, 4.091], [9.707, 10.156, 11.449], [1.586, 3.938, 5.892], [3.86, 2.834, 10.287], [9.383, 1.538, 10.752], [9.798, 0.358, 7.805], [10.2, 9.925, 2.868], [8.695, 9.2, 6.761], [10.608, 2.58, 5.766], [4.249, 3.017, 7.408], [7.105, 1.672, 4.504], [8.983, 6.682, 8.577], [1.792, 6.699, 6.634], [5.691, 4.981, 1.642], [9.506, 5.58, 5.641], [11.067, 3.264, 0.974], [7.304, 9.326, 4.069], [4.697, 9.131, 7.201]]}}, "structure_relaxed_by_dft": {"cubic_cell_side_angstrom": 11.436, "positions_angstrom": {"Ba": [[1.987, 5.452, 1.958], [7.59, 3.503, 7.714], [0.544, 4.82, 9.534], [2.964, 2.269, 2.983], [4.485, 8.532, 1.177], [6.744, 10.242, 9.509], [2.43, 0.284, 6.944], [5.054, 6.076, 9.466], [8.648, 6.365, 0.355]], "O": [[10.266, 9.375, 1.297], [10.739, 10.336, 10.321], [2.114, 6.851, 8.221], [7.421, 9.093, 5.65], [6.806, 0.446, 5.552], [4.458, 8.624, 5.606], [5.627, 8.256, 8.113], [7.063, 7.748, 3.433], [8.398, 1.249, 3.651], [0.974, 7.896, 5.93], [8.654, 10.627, 7.378], [11.188, 11.012, 7.795], [10.663, 2.37, 10.946], [6.797, 5.274, 2.879], [9.718, 1.543, 6.611], [9.902, 2.499, 1.915], [6.702, 1.075, 8.188], [3.622, 1.655, 11.371], [10.02, 8.896, 5.97], [8.676, 9.749, 3.421], [2.922, 4.233, 10.581], [4.315, 4.358, 2.093], [6.735, 3.784, 0.98], [0.583, 2.777, 6.406], [2.983, 3.47, 6.354], [4.322, 11.416, 1.918], [5.452, 6.307, 4.934], [3.551, 7.4, 3.328], [9.854, 4.001, 5.508], [10.496, 6.542, 4.798], [1.085, 2.96, 1.464], [7.702, 5.872, 9.219], [8.034, 2.506, 10.62], [8.396, 9.04, 11.024], [3.458, 2.441, 8.727], [6.013, 10.116, 3.473], [5.725, 6.226, 0.668], [9.527, 5.802, 7.251], [0.982, 5.264, 6.647], [5.415, 3.198, 10.288], [3.738, 0.035, 4.443], [7.142, 3.058, 5.246], [1.571, 4.172, 4.229], [3.177, 9.17, 7.839], [3.151, 7.905, 10.368], [10.819, 4.766, 0.611], [3.112, 6.412, 5.801], [10.574, 11.414, 2.795], [9.42, 1.066, 9.087], [5.808, 1.404, 3.437], [5.097, 10.67, 7.149], [10.897, 1.93, 4.271], [9.021, 0.181, 0.133], [0.934, 8.937, 9.054], [8.502, 8.111, 7.958], [4.731, 1.739, 6.598], [11.193, 8.888, 3.688], [1.707, 0.033, 9.392], [10.164, 6.646, 9.637], [6.138, 1.17, 0.374], [5.179, 4.244, 7.671], [4.712, 10.551, 10.958], [8.021, 5.914, 5.138]], "Si": [[0.496, 10.493, 9.248], [4.116, 7.231, 4.805], [11.044, 8.054, 5.078], [6.566, 2.647, 11.31], [5.911, 0.636, 6.889], [4.978, 11.413, 3.467], [4.658, 0.446, 0.367], [9.885, 1.42, 3.104], [2.412, 8.3, 9.022], [6.82, 6.266, 4.122], [9.575, 10.037, 11.389], [1.574, 3.981, 5.788], [3.757, 2.904, 10.293], [9.325, 1.498, 10.645], [9.761, 0.33, 7.706], [10.175, 9.857, 2.831], [8.63, 9.134, 6.732], [10.576, 2.57, 5.69], [4.182, 3.076, 7.37], [7.057, 1.698, 4.483], [8.964, 6.649, 8.584], [1.792, 6.68, 6.638], [5.74, 4.93, 1.655], [9.497, 5.57, 5.65], [11.043, 3.194, 0.94], [7.267, 9.248, 4.032], [4.685, 9.075, 7.153]]}}, "run_times": ["melt and quench on the learned potential PET-MAD-S 1.6 (with VASP's single points, to correct its pressure), 6 runs (99 atoms): 4,988 to 10,899 s each on 4 vCPUs (AMD EPYC, Intel Xeon).", "r²SCAN+rVV10 relaxation in VASP, 6 runs (99 atoms): 509 to 932 s each on 16 vCPUs (AMD EPYC, Intel Xeon).", "r²SCAN response to a field in VASP, 4 runs (99 atoms): 1,117 to 1,963 s each on 16 vCPUs (AMD EPYC, Intel Xeon).", "r²SCAN response to a field in VASP (again, by damped steps, as the Born charges had missed their sum rule), 2 runs (99 atoms): 1,902 to 3,564 s each on 16 vCPUs (AMD EPYC).", "r²SCAN+rVV10 force constants in VASP, 4 runs (99 atoms): 403 to 579 s each on 16 vCPUs (AMD EPYC, Intel Xeon).", "r²SCAN+rVV10 elastic constants in VASP, 6 runs (99 atoms): 728 to 1,362 s each on 16 vCPUs (AMD EPYC, Intel Xeon).", "HSE06 levels in VASP, 4 runs (99 atoms): 156 to 357 s each on 16 vCPUs (AMD EPYC, Intel Xeon).", "r²SCAN optical spectrum in VASP, 4 runs (99 atoms): 549 to 1,049 s each on 16 vCPUs (AMD EPYC, Intel Xeon)."]}